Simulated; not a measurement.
{"formula": "Rh2SnBi", "space_group": "P2_1/c", "property": "orbital make-up of the electronic states", "method": {"name": "r²SCAN, with Löwdin's projections of the states", "program": "our DFT code", "known_error": "In our tests on 61 crystals, our DFT code and VASP agreed within 0.05 eV on a centre and 1 point on a share nine times in ten, but another choice of orbitals often changes a share by 10 to 60% of itself, and typically moves a centre by 0.1 eV, or by 0.3 for an early metal's d and 0.7 for a metal's p."}, "notes": ["Our DFT code projects the states on free atoms' orbitals, made orthogonal by Löwdin's method, and our own script averages over energy, so counts and shares are approximate.", "A shell's centre is the mean energy of the middle 80% of its filled states, over all its element's atoms, and its marks are the means around their 10% and 90% points. Its count includes its share of the bonds, so a formally empty shell has one too.", "Energies are from the Fermi level, and states are counted down to −12 eV, or −17 for Sn 5s, Sn 5p, Bi 6s and Bi 6p. A shell may have gaps between its marks, so its centre is a mean and needn't be a level. Weight in a distant band can pull a mark far out, and the centre too.", "Densities of states are of both spins, and are converged to about 5%, except beside narrow peaks and in dips. Those at the Fermi level are averaged over about 0.1 eV, so beside a steep edge they take in its tail.", "The rest of the states lies in shells that aren't named, such as most elements' outer s, or in no orbital, as between the atoms. Most metals' empty p shells aren't projected on, so their neighbours' counts and shares take in part of that weight.", "These states are calculated without spin–orbit coupling, which would split Bi 6p and Sn 5p."], "structure": {"cell": {"a": 7.933, "b": 6.711, "c": 5.882, "beta": 90}, "sites": [["Rh", "4e", 0.1172, 0.2067, 0.4953], ["Rh", "4e", 0.3658, 0.71, 0.0065], ["Sn", "4e", 0.1215, 0.584, 0.2979], ["Bi", "4e", 0.372, 0.0905, 0.2058]], "relaxed_in": "r²SCAN", "starting_structure": "a calculated one from the Alexandria database"}, "values": {"filled_shells": {"Rh 4d": {"electrons_per_atom": 8.5, "centre_eV": -2.44, "lower_mark_eV": -4.3, "upper_mark_eV": -1.1}, "Sn 5s": {"electrons_per_atom": 1.4, "centre_eV": -7.75, "lower_mark_eV": -9.1, "upper_mark_eV": -3.6}, "Sn 5p": {"electrons_per_atom": 2.5, "centre_eV": -3.34, "lower_mark_eV": -6.3, "upper_mark_eV": -0.9}, "Bi 6s": {"electrons_per_atom": 1.7, "centre_eV": -11.51, "lower_mark_eV": -12.6, "upper_mark_eV": -6.6}, "Bi 6p": {"electrons_per_atom": 3.0, "centre_eV": -3.73, "lower_mark_eV": -6.0, "upper_mark_eV": -1.0}}, "states_at_the_fermi_level_per_eV_per_atom": 0.22, "mean_states_per_eV_per_atom_in_ranges_from_the_fermi_level": {"−1.5 to 0 eV": 0.79, "−0.3 to 0 eV": 0.31, "0 to 0.3 eV": 0.3, "0 to 1.5 eV": 0.41}, "shares_at_the_fermi_level_percent": {"Rh 4d": 52, "Bi 6p": 19, "Sn 5p": 18, "Bi 6s": 3, "Sn 5s": 3, "the rest": 5}, "states_at_the_fermi_level_per_eV_per_atom_of_its_element": {"Rh 4d": 0.23, "Sn 5s": 0.025, "Sn 5p": 0.16, "Bi 6s": 0.031, "Bi 6p": 0.17}}, "ground_state": {"method": "r²SCAN", "program": "our DFT code", "energy_above_hull_meV_per_atom": 0, "magnetic_order": "none"}, "notes_on_the_results": {"notes": ["Within 1.5 eV of the Fermi level the density of states, per eV and atom and averaged over about 0.1 eV, is highest (1.73) at the lower end of that range. Within 1.5 eV of the Fermi level it is lowest (0.22) at the Fermi level."]}, "run_times": {"this_property": ["Our DFT code, r²SCAN single point with density of states (16 atoms, 180 k-points, 990-point k-mesh for the density of states): 98 s on 16 vCPUs (Intel Xeon)."]}}